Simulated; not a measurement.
{"formula": "Sr2LaPt9", "space_group": "R-3m", "property": "electric field gradients and quadrupole couplings", "method": {"name": "r²SCAN", "program": "dft", "known_error": "These runs use's own PAW data, which differ from the ground state's."}, "notes": ["The gradients are for atoms at rest. Vzz is the tensor's principal value of largest size. A coupling is the size of eQVzz/h, for the isotope's tabulated quadrupole moment Q (Stone, IAEA, INDC(NDS)-0833, 2021). A site's number counts its element's sites in the structure's order.", "Spin–orbit coupling is left out, which can move the gradients at and beside Pt. In our tests it moved some heavy elements' by next to nothing, and Bi's in Bi₂Se₃ by over half."], "caution": "Some of these results are doubtful; see the notes after them.", "values": {"sites": {"Sr": {"Vzz_1e21_V_per_m2": -0.13, "asymmetry": 0.0, "isotope": "87Sr", "quadrupole_coupling_size_MHz": 0.971, "highest_NQR_line_MHz": 0.162}, "La": {"Vzz_1e21_V_per_m2": 16.5, "asymmetry": 0.0, "isotope": "139La", "quadrupole_coupling_size_MHz": 82.3, "highest_NQR_line_MHz": 17.6}, "Pt1": {"Vzz_1e21_V_per_m2": -24.1, "asymmetry": 0.0, "Vzz_axis": "along c"}, "Pt2": {"Vzz_1e21_V_per_m2": -17.0, "asymmetry": 0.0, "Vzz_axis": "along c"}, "Pt3": {"Vzz_1e21_V_per_m2": -21.2, "asymmetry": 0.7, "Vzz_axis": "at 44° to its shortest bond (to Pt)"}}}, "structure": {"cell": {"a": 5.458, "c": 26.864}, "sites": [["Sr", "6c", 0, 0, 0.142], ["La", "3a", 0, 0, 0], ["Pt", "3b", 0, 0, 0.5], ["Pt", "6c", 0, 0, 0.3324], ["Pt", "18h", 0.1659, 0.8341, 0.2505]], "relaxed_in": "r²SCAN", "starting_structure": "a calculated one from the Alexandria database"}, "ground_state": {"method": "r²SCAN", "program": "dft", "energy_above_hull_meV_per_atom": 12, "magnetic_order": "none"}, "notes_on_the_results": {"notes": ["By Löwdin's projections in the DFT code, Pt1's d orbitals hold 8.98 electrons, and dxy + dx²−y² − (dxz + dyz)/2 − dz² is +0.20, with z along the axis of Vzz; Pt2's d orbitals hold 9.02 electrons, and dxy + dx²−y² − (dxz + dyz)/2 − dz² is +0.18, with z along the axis of Vzz; Pt3's d orbitals hold 8.99 electrons, and dxy + dx²−y² − (dxz + dyz)/2 − dz² is +0.16, with z along the axis of Vzz. These counts move charge from anions to cations, so they compare only between sites with like neighbours, and to about 0.03 electron. A positive imbalance makes Vzz more positive, but uneven p orbitals, which aren't counted, often outweigh it.", "The gradient at Pt1, Pt2 and Pt3 is what is left of large parts that cancel.", "At Sr and La, a coarser mesh of k-points may change the gradient by up to a quarter, or by 0.04 × 10²¹ V/m² where it is small.", "We haven't compared a gradient at Pt1, Pt2 and Pt3 with measurement, so the known error doesn't cover it."]}, "run_times": {"this_property": ["r²SCAN single point with electric field gradients (12 atoms, 864 k-points): 2.2 min on 4 vCPUs (Intel Xeon).", "r²SCAN single point with electric field gradients on a coarser k-mesh as a check (12 atoms, 500 k-points): 71 s on 4 vCPUs (Intel Xeon).", "r²SCAN single point (12 atoms, 500 k-points): 45 s on 4 vCPUs (AMD EPYC).", "Together these used 17 vCPU-minutes."]}}